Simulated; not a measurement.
{"formula": "Pb6B10O21", "space_group": "P-1", "property": "point defect", "of": {"defect": "Be on B's site", "site": ["B", "2i", 0.4444, 0.5672, 0.796]}, "method": {"name": "HSE06 supercell at one k-point, with the atoms held where r²SCAN left them after a search in PBEsol, and corrected for its size", "program": "VASP 6.6.1, with our DFT code for the band gap and the permittivities, and pydefect 0.10.1 for the correction", "known_error": "Only two deep acceptors' levels were checked, which were 0.06 and 0.13 eV deeper than measured; it binds localised holes less deeply than our study in r²SCAN, by up to 2 eV in the widest gaps."}, "notes": ["Only the nearest neighbours are listed, so longer bonds may be left out.", "In such a compound of Pb, HSE06's gap may be too wide as well as too narrow, and the levels' depths err with it.", "The remaining notes are on the crystal's structure and ground state.", "The gap in r²SCAN is typically 20 to 30% too narrow, by our tests.", "With spin–orbit coupling a gap in r²SCAN is usually too narrow, so it needn't be nearer the real one than the gap without."], "caution": "Some of these results are doubtful; see the notes after them.", "values": {"host_band_gap_eV": 4.36, "stable_charges": [0, -1], "further_charges_may_be_stable": true, "transition_levels": [{"charges": "0/-1", "above_valence_band_eV": null, "below_conduction_band_eV": null}]}, "structure": {"cell": {"a": 6.848, "b": 7.007, "c": 11.185, "alpha": 82.92, "beta": 78.3, "gamma": 61.16}, "sites": [["Pb", "2i", 0.0344, 0.7608, 0.5898], ["Pb", "2i", 0.241, 0.2638, 0.064], ["Pb", "2i", 0.3438, 0.1433, 0.6986], ["B", "2i", 0.1674, 0.5344, 0.2979], ["B", "2i", 0.2179, 0.869, 0.9451], ["B", "2i", 0.2768, 0.8255, 0.2415], ["B", "2i", 0.4444, 0.5672, 0.796], ["B", "2i", 0.4727, 0.3291, 0.4272], ["O", "1a", 0, 0, 0], ["O", "2i", 0.0312, 0.4816, 0.7112], ["O", "2i", 0.1135, 0.7674, 0.2938], ["O", "2i", 0.2328, 0.0375, 0.2379], ["O", "2i", 0.2455, 0.4286, 0.4179], ["O", "2i", 0.2604, 0.6828, 0.8919], ["O", "2i", 0.3519, 0.4227, 0.2002], ["O", "2i", 0.3717, 0.6641, 0.6739], ["O", "2i", 0.3737, 0.9359, 0.9455], ["O", "2i", 0.4475, 0.7778, 0.471], ["O", "2i", 0.4989, 0.6697, 0.2001]], "relaxed_in": "r²SCAN", "starting_structure": "a measured one from the Crystallography Open Database"}, "ground_state": {"method": "r²SCAN", "program": "our DFT code", "energy_above_hull_meV_per_atom": 1, "magnetic_order": "none"}, "notes_on_the_results": {"notes": ["Charges from +1 to −1 were calculated, in a supercell of 111 atoms whose images lie 11.9 Å apart. There, at one mean-value k-point, away from Γ, VASP relaxed eleven defect structures with PBEsol, and then, with r²SCAN, the best at each charge that the defect held. A relaxation stops, often at its first step in the second functional, once it is predicted to gain under 4 meV more in the first or 8 meV in the second, and that gain is counted. One that runs out of steps may have up to 50 meV left. The size correction (after Kumagai and Oba) uses a static permittivity taken as 10.6 to 19.3 by axis. In our DFT code's perturbation theory with r²SCAN a polar vibration is too near zero in frequency to fix the permittivity, and that vibration is taken as real and very soft. Of three sites it is on the one that is lowest at a charge of −1, by 0.34 and 0.37 eV in PBEsol. Its other charges were started only there, and on another site its levels may differ. Of the five sites that B has, only three were calculated.", "VASP then ran HSE06 on two of the defect's structures and on the perfect cell, with the atoms held. Those are the states that were stable in r²SCAN or might become so, and the hybrid hasn't tested any other charge. The valence-band top is the perfect cell's highest level, moved by r²SCAN's step from its k-point to the true top, and the gap of 4.4 eV is HSE06's by our DFT code. These values leave out spin–orbit coupling, which narrows the ground state's gap by 0.22 eV.", "As the Fermi level rises through the gap, the defect's charge goes from 0 to −1. (0/−1) isn't settled: at a charge of 0, the study in r²SCAN, with self-interaction taken out, traps its hole, and the hybrid binds it less than that study does, and by under 0.6 eV if at all, on a structure from that study. It isn't known whether the defect can turn positive.", "Counting from the valence-band top, the study from r²SCAN's energies, in the same gap, has (0/−1) at 0.94 eV. That study's energy at a charge of 0 isn't plain r²SCAN's, whose self-interaction tends to spread a carrier. The trapped hole's energy is taken from its orbital, as calculated in the same structure without that carrier.", "At a charge of −1, it has 4 O at 1.59 to 1.66 Å, where B had 4 O at 1.44 to 1.51 Å.", "With self-interaction taken out, the study in r²SCAN traps a hole 0.94 eV from the valence-band top, at a charge of 0. Methods can differ by half an eV or more on such a carrier, even on one structure.", "These further numbers aren't settled. A state at a charge of 0 isn't counted, since a carrier is bound less than in r²SCAN with its self-interaction taken out. If it is counted, then by HSE06's own states, at 0 and −1, (0/−1) lies 0.15 eV above the valence-band top.", "No starting structure put a second hole into the first one's distortion, so a state with two may lie lower than any here, which would deepen its level or add one."]}, "run_times": {"this_property": ["Our DFT code, r²SCAN single point (37 atoms, 24 k-points): 6 s on 16 vCPUs (AMD EPYC).", "Our DFT code, HSE06 single point with band energies (37 atoms, 18 k-points, bands at 3 k-points): 3.5 min on 16 vCPUs (AMD EPYC).", "Our DFT code, r²SCAN single point with band energies (37 atoms, 48 k-points, bands at 4 k-points): 16 s on 16 vCPUs (AMD EPYC).", "Our DFT code, r²SCAN DFPT Γ-point phonons, permittivity and Born charges with their ground state (37 atoms, 24 k-points, further k-points of its own for the field's response): 2.1 min on 16 vCPUs (Intel Xeon).", "pydefect, finite-size charge corrections, 22 runs: 2 to 7 s each on 4 vCPUs (AMD EPYC), summing to 75 s.", "Its runs, timed or not, include those on the perfect crystal, and the semilocal search for the defect's structures."]}}